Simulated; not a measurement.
{"formula": "LaGaO3", "space_group": "Pnma", "property": "the gap in a hybrid made for molecules, with unscreened exchange at long range", "method": {"name": "a long-range corrected hybrid, starting from the crystal as relaxed in r²SCAN", "program": "dft", "settings": {"hybrid": "LC-wPBE"}, "run_in": "LC-ωPBE", "as_run": ["The DFT code calculated the crystal as relaxed in r²SCAN, with no atom moved, in LC-ωPBE, which has no exact exchange at short range and 100% at long range, on PBE."], "in_general": "CAM-B3LYP (Yanai et al., 2004) and LC-ωPBE (Vydrov and Scuseria, 2006) lack a crystal's screening. Spin–orbit coupling and zero-point motion are left out. Allowing for those, in our tests CAM-B3LYP's gaps were 1 to 3 eV too wide in semiconductors and main-group oxides, and LC-ωPBE's 4 to 5, reaching 5 and 7 with partly filled d shells. CAM-B3LYP was within about 1 eV in alkali halides and alkaline-earth fluorides. The DFT code gives the levels and the moments. Our own scripts find the band edges, taking levels between the k-mesh's points from a like hybrid of shorter range."}, "notes": ["The DFT code calculated the crystal as relaxed in r²SCAN, with no atom moved, in LC-ωPBE, which has no exact exchange at short range and 100% at long range, on PBE."], "values": {"band_gap_by_LC-ωPBE_in_eV": 10.97}, "structure": {"cell": {"a": 5.501, "b": 7.782, "c": 5.522}, "sites": [["La", "4c", 0.0203, 0.25, 0.4947], ["Ga", "4a", 0, 0, 0], ["O", "4c", -0.0086, 0.25, 0.9307], ["O", "8d", 0.2261, 0.5371, 0.7267]], "relaxed_in": "r²SCAN", "starting_structure": "a measured one from the Crystallography Open Database"}, "notes_on_the_results": {"notes": ["Band gap (LC-ωPBE): 10.97 eV, direct, at Γ. r²SCAN's own gap is 4.39 eV, from the zone-boundary point k = (0.5, 0, 0.5) to Γ, and its least direct gap is 4.51 eV. Here k is in the reciprocal axes of the conventional cell."]}, "run_times": {"this_calculation": ["LC-ωPBE single point (20 atoms, 24 k-points): 40 s on 16 vCPUs (AMD EPYC).", "The DFT code, double-range-separated hybrid single point with band energies (20 atoms, 24 k-points, bands at 5 k-points): 1.8 min on 16 vCPUs (AMD EPYC).", "Together these used 39 vCPU-minutes."]}}